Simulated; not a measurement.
{"formula": "Sr4BiAsO", "space_group": "I4mm", "property": "infrared spectrum", "method": {"name": "r²SCAN+rVV10, from the harmonic vibrations at Γ and the Born charges, with the response to a field in r²SCAN", "program": "dft", "known_error": "In our tests of r²SCAN on 200 measured infrared and Raman lines of 41 crystals, half of the frequencies were within 1.6% and nine in ten within 7%, soft ones worst, but no intensity was compared with a measurement."}, "notes": ["By symmetry, the optical modes are B1, seen in Raman spectra alone; and 5A1 + 6E, seen in both Raman and infrared spectra.", "Only a few kinds of bond are examined in naming a mode's motion, so it may also stretch others.", "The lines are at their harmonic, transverse frequencies. Stability away from Γ wasn't calculated. Intensities are areas, averaged over directions and for a mole of the formula as it's written. A relative one has the largest as 100, and is null where symmetry forbids the line. Brackets give the direction of the field that is absorbed. Only the main shares of the kinetic energy are given.", "The values leave out spin–orbit coupling.", "The remaining notes are on the crystal's structure and ground state.", "Without spin–orbit coupling, the gap in r²SCAN+rVV10 of a compound of Pb, Bi or Po can be far wider than the real one, as it is in PbTe and Bi₂Te₃.", "With spin–orbit coupling a gap in r²SCAN+rVV10 is usually too narrow, so it needn't be nearer the real one than the gap without."], "values": {"infrared_active_lines": 11, "strongest_line_cm-1": 320, "its_intensity_km_per_mol": 1336, "total_intensity_km_per_mol": 3031, "highest_polar_longitudinal_frequency_cm-1": 356, "lines": [{"frequency_cm-1": 63, "symmetry": "E (⊥ c)", "relative_intensity": 5, "raman_active": true, "kinetic_energy": "Bi 49%, Sr 44%"}, {"frequency_cm-1": 73, "symmetry": "E (⊥ c)", "relative_intensity": 13, "raman_active": true, "kinetic_energy": "Sr 78%, As 21%"}, {"frequency_cm-1": 87, "symmetry": "B1", "relative_intensity": null, "raman_active": true, "kinetic_energy": "Sr 100%"}, {"frequency_cm-1": 95, "symmetry": "A1 (∥ c)", "relative_intensity": 6, "raman_active": true, "kinetic_energy": "Sr 54%, Bi 40%"}, {"frequency_cm-1": 95, "symmetry": "E (⊥ c)", "relative_intensity": 0, "raman_active": true, "kinetic_energy": "Sr 76%"}, {"frequency_cm-1": 106, "symmetry": "E (⊥ c)", "relative_intensity": 35, "raman_active": true, "kinetic_energy": "As 52%, Sr 45%"}, {"frequency_cm-1": 107, "symmetry": "A1 (∥ c)", "relative_intensity": 1, "raman_active": true, "kinetic_energy": "Sr 66%, Bi 28%"}, {"frequency_cm-1": 149, "symmetry": "A1 (∥ c)", "relative_intensity": 17, "raman_active": true, "kinetic_energy": "As 76%, Sr 24%"}, {"frequency_cm-1": 161, "symmetry": "E (⊥ c)", "relative_intensity": 7, "raman_active": true, "kinetic_energy": "Sr 94%"}, {"frequency_cm-1": 170, "symmetry": "A1 (∥ c)", "relative_intensity": 4, "raman_active": true, "kinetic_energy": "Sr 92%"}, {"frequency_cm-1": 289, "symmetry": "A1 (∥ c)", "relative_intensity": 38, "raman_active": true, "kinetic_energy": "O 89%", "motion": "stretches Sr–O"}, {"frequency_cm-1": 320, "symmetry": "E (⊥ c)", "relative_intensity": 100, "raman_active": true, "kinetic_energy": "O 90%", "motion": "stretches Sr–O"}]}, "structure": {"cell": {"a": 4.888, "c": 17.271}, "sites": [["Sr", "2a", 0, 0, 0], ["Sr", "2a", 0, 0, 0.3514], ["Sr", "4b", 0, 0.5, 0.1586], ["Bi", "2a", 0, 0, 0.8036], ["As", "2a", 0, 0, 0.5315], ["O", "2a", 0, 0, 0.143]], "relaxed_in": "r²SCAN+rVV10", "starting_structure": "a calculated one, made by putting other elements into a structure from the Materials Project or the Crystallography Open Database and relaxing it with the learned potential PET-OMat"}, "ground_state": {"method": "r²SCAN+rVV10", "program": "dft", "energy_above_hull_meV_per_atom": 0, "magnetic_order": "none"}, "notes_on_the_results": {"notes": ["The Born charges, as means over directions and each element's atoms, are 2.31 for Sr, −2.89 for Bi, −3.25 for As and −3.11 for O."]}, "run_times": {"this_property": ["r²SCAN+rVV10 finite-difference Γ-point phonons with their ground state (7 atoms, 147 k-points): 1.7 min on 16 vCPUs (Intel Xeon).", "r²SCAN DFPT permittivity and Born charges with their ground state (7 atoms, 147 k-points, 1,176-point k-mesh for the density and further k-points of its own for the field's response): 57 s on 16 vCPUs (AMD EPYC).", "Together these used 42 vCPU-minutes."]}}